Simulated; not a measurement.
{"series": "Guests put into the same voids of amorphous Ru₅₀Ti₅₀, in which only the guest changes", "guest": "Ta", "host": "amorphous Ru₅₀Ti₅₀", "what": "One extra Ta atom, put in turn into each cell's roomiest void and the roomiest that lies 4.5 Å or more from that, and the lowest way that was found out of the place in which it comes to rest. That can be the site of a host atom, which it has pushed away. These are single hops, often uphill or with neighbours moving too, and not a path across the film.", "method": "Plane-wave PAW DFT in our DFT code, in neutral cells at the host's own lattice, with a Gaussian smearing of 0.1 eV and no vibrational terms. r²SCAN relaxed the atoms to about 0.025 eV/Å, and ran climbing-image elastic bands to 0.06, at the one k-point (¼, ¼, ¼) and without the program's default test that a top has only one unstable direction. Its energies are single points with a search for lower electronic states, on a shifted 2×2×2 mesh, with a smooth cutoff centred on 510 eV, and are extrapolated to no smearing. PBEsol and RPBE have the same structures, scaled to the host's volume in that functional, with no relaxation or search of their own, so a very low barrier can come out negative. They start from r²SCAN's state, or for a foreign guest from V to Ni afresh, with a moment on it.", "search": "The learned potential PET-MAD-S 1.6 let the guest fall, up to six times, to any lower state that it found within 2 Å or behind a barrier under 0.3 eV. It then pulled it in up to 16 directions until it rested in a well 2 Å or more away, and relaxed up to six of those paths. r²SCAN ran up to four of the lowest. From r²SCAN's start, another learned potential then made bands to up to 32 points around the guest, and r²SCAN ran up to three of the lowest. Where r²SCAN met a lower start, both searches proposed again from there, for up to six rounds in all. r²SCAN's lowest band from the last start that moves the guest 1.8 Å or more is given, with any that ends in a well preferred. In 1 of the voids a like guest's result pointed to a much lower path or site, so its path, or its whole structure with this guest in its place, was tried too, with more rounds from any lower start. ", "definitions": "The solution energy is the cell's with the guest, less the host's and that of an atom of the guest's element. Where the host relaxed to a lower state once the guest was taken out, that state is the reference (host_settled_by_eV). The barrier is the path's top over its start, and the top over the element is the sum of those two. Any settling of the glass along the path counts in its top and end. Where the guest's resting place includes the chief moves of a still lower state, which the same cell reached once a guest was taken out in another run, that one is the reference (host_settled_in_another_run_by_eV). An element's reference is its crystal, relaxed in each functional: body-centred cubic Ta. A rate is (kT/h) exp(−barrier/kT), with that prefactor assumed, for a guest that is already at the start. It ignores the hop back, and so is no rate of diffusion. Neighbours lie within 0.45 Å of the sum of the two covalent radii. Charges and volumes are Bader's, and are null where the program warned of unstable basins at or beside the guest, and for Be, whose charges proved erratic. Moments are Hirshfeld's, and in a host that is otherwise no magnet a small one on the cell alone may be an artefact. atoms_near lists those within 3.6 Å of the guest, by their x, y and z from it in Å. band is at the one k-point, and gives each image's distance of the guest from its start in Å, and its energy in eV. Of the other bands, an unfinished one was usually stopped as too high, so its top is no saddle, and one to no well ends under 0.05 eV below its top. band's_warnings are the program's own codes. estimated_change_at_a_relaxed_volume_eV comes from the pressures and the bulk modulus, and isn't included in any value.", "lab_check": "This missed its check. In 16 scored cases in glasses of metals alone, the main method's mean barrier was on average 48% from the measured activation energy of diffusion (Hahn et al., 1987; Dörner and Mehrer, 1991; Sharma et al., 1994; Faupel et al., 2003; Rigoni et al., 2024), and too low in all, where our mark was 20%. So these single hops' barriers and rates shouldn't be taken for those of long-range diffusion. Changes between guests in one glass were off by a mean of 0.18 eV, or 65% of their measured size, and 8 of the 8 over 0.3 eV had the right sign. Ag's mean barrier in CuZr was 32% over a doubtful measurement that we had set aside beforehand. No solution energy was checked.", "known_errors": "Sites differ, so in nitrides and carbides a case's mean solution energy has a standard error of about 0.24 eV (34% of its typical size), and its mean barrier one of 0.23 eV (18%). In other hosts those are 0.16 eV (26%) and 0.18 eV (16%). A missed path leaves a barrier too high, and a missed site leaves a solution energy too high and usually its barrier too low. A settling of the glass that no run exposed counts as binding, and leaves a solution energy too low. The later rounds of the search lowered the first round's top by over 0.1 eV in 161 of 791 voids. In 5% of hops the motion across the top is chiefly the host's, so the barrier of the guest's own step may differ. In 15 cases, a search twice as hard from another seed moved 90 solution energies by a mean of 0.24 eV (31% of their mean size): 22 down and 14 up by over 0.1 eV, and at worst by 2.0. It moved 88 barriers by a mean of 0.29 eV (22% of their mean size): 22 down and 24 up by over 0.1 eV, and at worst by 2.5. It moved those 15 cases' mean barriers by a mean of 0.16 eV (12% of their mean size). Going from the one k-point to the mesh moved 1309 barriers of voids and vacancies by a mean of 0.05 eV (5% of their mean size), and a 3×3×3 mesh then moved 16 voids' barriers by a mean of 0.02 eV (1% of their mean size). VASP's r²SCAN, on the same structures, differed from 23 barriers by a mean of 0.005 eV (0.5% of their mean size). The test of a top's order left 13 voids' barriers unchanged, 12 of them in metallic glasses. Three more, in trial cells of nitrides, gave no comparison, as the repeat found a lower start. No larger cell was tried.", "the_host": {"cells": "3 periodic cells with no surface, chosen from four or five for a low energy and no strong Bragg peak, though so small a cell can be partly ordered or demixed. Learned potentials quenched them from the melt (NEP89, under 1 GPa, at about 100 K/ps; PET-MAD-S 1.6 at about 100 and 2000 K/ps). The learned PET-MAD-S 1.6 annealed each briefly and kept whichever of 510 or more local disturbances, swaps of unlike atoms among them, lowered it, and r²SCAN relaxed it to about zero stress. Such a glass can still settle further, and a deposited film can be more porous, less pure or crystalline.", "atoms_in_a_cell": {"Ru": 50, "Ti": 50}, "in_r²SCAN_without_spin": {"density_g_cm3": 8.17, "one_cell's_rough_bulk_modulus_GPa": 200, "states_at_the_Fermi_level_per_eV_and_atom": 0.7, "mean_Bader_charges_e": {"Ru": -1.29, "Ti": 1.29}}}, "over_the_voids": {"solution_energy_eV": {"count": 4, "mean": {"PBEsol": 0.38, "RPBE": 0.41}, "r²SCAN's_range": [0.02], "r²SCAN's_standard_error": 0.22, "methods'_agreement_beyond_0.05_eV": {"on_each_member's_sign": {"agree": 3, "disagree": 0}, "on_each_pair's_order": {"agree": 3, "disagree": 2}}}, "barrier_eV": {"count": 4, "mean": {"r²SCAN": 1.26, "PBEsol": 1.31, "RPBE": 1.18}, "r²SCAN's_range": [2.01], "r²SCAN's_standard_error": 0.34, "methods'_agreement_beyond_0.05_eV": {"on_each_member's_sign": {"agree": 4, "disagree": 0}, "on_each_pair's_order": {"agree": 5}}}, "top_over_the_element_eV": {"count": 4, "mean": {"r²SCAN": 1.8, "PBEsol": 1.69, "RPBE": 1.59}, "r²SCAN's_range": [2.03], "r²SCAN's_standard_error": 0.12, "methods'_agreement_beyond_0.05_eV": {"on_each_member's_sign": {"agree": 4, "disagree": 0}, "on_each_pair's_order": {"agree": 5, "disagree": 0}}}}, "voids": [{"cell": 1, "took_the_site_of_a_host_atom": "Ti", "solution_energy_eV": {"r²SCAN": 0.6, "PBEsol": 0.11, "RPBE": 0.28}, "barrier_eV": {"r²SCAN": 1.27, "PBEsol": 1.62, "RPBE": 1.29}, "top_over_the_element_eV": {"r²SCAN": 1.87, "PBEsol": 1.73, "RPBE": 1.57}, "end_over_start_eV": {"r²SCAN": 0.73, "PBEsol": 0.86, "RPBE": 0.65}, "log10_of_the_hop's_rate_per_s": {"100 °C": {"r²SCAN": -4.3, "PBEsol": -9.0, "RPBE": -4.5, "spread": 4.7}, "400 °C": {"r²SCAN": 3.6, "PBEsol": 1.0, "RPBE": 3.5, "spread": 2.6}}, "in_r²SCAN": {"start's_distance_from_the_void_Å": 2.7, "at_the_start": {"neighbours": {"Ru": {"count": 6, "shortest_Å": 2.56, "mean_Å": 2.85}, "Ti": {"count": 9, "shortest_Å": 2.61, "mean_Å": 3.02}}, "charge_e": 0.39, "volume_Å³": 16.9, "moment_μB": 0.0, "atoms_near": "Ru -2.46 0.64 0.27; Ti 0.62 -0.43 -2.50; Ru 2.64 -0.16 -0.17; Ti -0.50 0.76 2.52; Ti -0.76 2.19 -1.55; Ti 1.14 -1.89 1.78; Ru 1.34 2.41 0.77; Ru -0.48 -2.85 -0.07; Ru 1.93 0.43 2.27; Ti -2.03 -1.47 1.79; Ru -1.91 -0.02 -2.43; Ti -2.45 -1.79 -1.07; Ti 1.95 -2.43 -0.90; Ti 2.15 1.89 -1.62; Ti -1.26 2.98 1.07"}, "host_atoms_displaced_over_1_Å_at_the_start": {"Ru": 6, "Ti": 2}, "rise_in_the_cell's_pressure_on_insertion_GPa": 1.92, "estimated_change_at_a_relaxed_volume_eV": {"solution_energy": -0.08, "barrier": -0.1}, "at_the_top": {"neighbours": {"Ru": {"count": 8, "shortest_Å": 2.52, "mean_Å": 2.98}, "Ti": {"count": 7, "shortest_Å": 2.72, "mean_Å": 3.01}}, "charge_e": 0.89, "volume_Å³": 15.8, "moment_μB": 0.0, "atoms_near": "Ru -0.82 -1.86 -1.49; Ru 2.19 0.95 -1.09; Ru -2.01 1.71 -0.55; Ti -0.77 1.78 1.91; Ru -0.95 -0.53 2.60; Ti 1.77 -1.48 -1.67; Ti 0.10 0.51 -2.90; Ti -2.80 -0.16 0.93; Ti 1.51 -0.30 2.52; Ru 1.80 1.94 1.38; Ti -1.14 -2.66 1.31; Ru 2.89 -1.49 0.66; Ru 0.71 3.30 -0.50; Ti -2.82 -0.40 -1.96; Ru 0.95 -3.35 0.03"}, "moving_most_across_the_top": "Ru, 2.8 Å from the guest", "at_the_end": {"neighbours": {"Ru": {"count": 7, "shortest_Å": 2.55, "mean_Å": 2.83}, "Ti": {"count": 7, "shortest_Å": 2.74, "mean_Å": 2.97}}, "charge_e": 0.87, "volume_Å³": 15.2, "moment_μB": 0.0}, "jump_Å": 2.13, "neighbours_left_behind": 6, "other_atoms_that_moved_over_1_Å": ["Ti 2.4", "Ru 1.3", "Ti 1.2", "Ti 1.1"], "band": [[0.0, 0.0], [0.0, 0.29], [0.3, 0.75], [0.5, 1.1], [0.9, 1.07], [1.1, 1.1], [1.2, 1.13], [1.2, 1.2], [1.4, 1.26], [1.8, 1.02], [2.1, 0.69]], "other_bands'_tops_eV": ["1.69 (unfinished)"], "moved_with_spin": false, "rise_in_the_cell's_pressure_from_start_to_top_GPa": 0.9}}, {"cell": 1, "took_the_site_of_a_host_atom": "Ru", "solution_energy_eV": {"r²SCAN": 0.02, "PBEsol": 0.18, "RPBE": 0.09}, "barrier_eV": {"r²SCAN": 2.01, "PBEsol": 1.8, "RPBE": 1.74}, "top_over_the_element_eV": {"r²SCAN": 2.03, "PBEsol": 1.98, "RPBE": 1.83}, "end_over_start_eV": {"r²SCAN": 0.75, "PBEsol": 0.66, "RPBE": 0.65}, "log10_of_the_hop's_rate_per_s": {"100 °C": {"r²SCAN": -14.2, "PBEsol": -11.4, "RPBE": -10.6, "spread": 3.6}, "400 °C": {"r²SCAN": -1.9, "PBEsol": -0.3, "RPBE": 0.1, "spread": 2.0}}, "in_r²SCAN": {"start's_distance_from_the_void_Å": 2.3, "at_the_start": {"neighbours": {"Ru": {"count": 7, "shortest_Å": 2.47, "mean_Å": 2.75}, "Ti": {"count": 8, "shortest_Å": 2.78, "mean_Å": 3.21}}, "charge_e": 0.92, "volume_Å³": 14.8, "moment_μB": 0.0, "atoms_near": "Ru 0.54 2.02 -1.31; Ru -0.23 1.20 2.16; Ru 1.91 -1.69 -0.38; Ru -1.67 -1.19 1.65; Ru -2.63 -0.11 -0.62; Ti -1.03 -1.90 -1.74; Ru 0.90 -0.40 -2.70; Ti 1.12 -1.47 2.29; Ti -1.69 2.46 -0.33; Ti 2.71 0.72 1.35; Ti -1.50 0.79 -2.70; Ti 0.92 3.09 0.99; Ti -0.68 -3.27 1.08; Ru 2.94 1.27 -1.50"}, "host_atoms_displaced_over_1_Å_at_the_start": {"Ru": 4, "Ti": 1}, "rise_in_the_cell's_pressure_on_insertion_GPa": 2.65, "estimated_change_at_a_relaxed_volume_eV": {"solution_energy": -0.16, "barrier": -0.04}, "at_the_top": {"neighbours": {"Ru": {"count": 6, "shortest_Å": 2.43, "mean_Å": 2.84}, "Ti": {"count": 8, "shortest_Å": 2.8, "mean_Å": 3.09}}, "charge_e": 0.46, "volume_Å³": 17.8, "moment_μB": 0.0, "atoms_near": "Ru 2.01 0.14 1.36; Ru 0.15 -2.18 -1.17; Ru 0.41 2.53 0.84; Ti 0.44 2.34 -1.47; Ti -2.59 -0.68 -0.83; Ti -1.38 -2.09 1.49; Ru -1.98 2.01 -0.76; Ti 1.33 -0.38 -2.65; Ti -2.38 0.82 1.66; Ru -1.13 0.04 -2.88; Ti 2.64 -1.87 -0.37; Ru 1.12 -2.82 1.60; Ti 0.20 1.67 3.01; Ti 2.92 1.66 -0.89"}, "moving_most_across_the_top": "Ti, 2.9 Å from the guest", "at_the_end": {"neighbours": {"Ru": {"count": 6, "shortest_Å": 2.43, "mean_Å": 2.64}, "Ti": {"count": 8, "shortest_Å": 2.81, "mean_Å": 3.21}}, "charge_e": 0.88, "volume_Å³": 15.3, "moment_μB": 0.0}, "jump_Å": 3.67, "neighbours_left_behind": 9, "other_atoms_that_moved_over_1_Å": ["Ti 2.8", "Ru 2.3", "Ru 2.2", "Ru 2.0", "Ti 1.5", "Ru 1.3"], "band": [[0.0, 0.0], [0.3, 0.87], [0.6, 0.51], [0.8, 0.72], [1.3, 0.63], [1.7, 1.32], [2.2, 1.96], [2.6, 2.15], [2.9, 1.67], [3.1, 1.25], [3.7, 0.85]], "other_bands'_tops_eV": ["2.31", "2.43 (unfinished)", "2.43 (unfinished)", "3.22 (unfinished)"], "moved_with_spin": false, "rise_in_the_cell's_pressure_from_start_to_top_GPa": 0.29}}, {"cell": 2, "no_barrier": "The cell has largely crystallised around this guest, so this place gives no value."}, {"cell": 2, "no_barrier": "The cell has largely crystallised around this guest, so this place gives no value."}, {"cell": 3, "solution_energy_eV": {"PBEsol": 1.04, "RPBE": 1.05}, "barrier_eV": {"PBEsol": 0.38, "RPBE": 0.32}, "top_over_the_element_eV": {"PBEsol": 1.41, "RPBE": 1.36}, "end_over_start_eV": {"PBEsol": -0.77, "RPBE": -0.93}, "log10_of_the_hop's_rate_per_s": {"100 °C": {"r²SCAN": 8.1, "PBEsol": 7.8, "RPBE": 8.6, "spread": 0.8}, "400 °C": {"r²SCAN": 10.5, "PBEsol": 10.3, "RPBE": 10.8, "spread": 0.5}}, "host_settled_by_eV": {"r²SCAN": 0.29}, "in_r²SCAN": {"start's_distance_from_the_void_Å": 1.3, "at_the_start": {"neighbours": {"Ru": {"count": 5, "shortest_Å": 2.51, "mean_Å": 2.91}, "Ti": {"count": 8, "shortest_Å": 2.5, "mean_Å": 2.95}}, "charge_e": 0.14, "volume_Å³": 18.4, "moment_μB": 0.0, "atoms_near": "Ti 1.54 0.50 -1.90; Ru -0.03 -2.37 0.82; Ru -1.66 1.42 -1.28; Ti -1.73 -0.17 1.94; Ti -0.28 2.44 1.22; Ru 2.69 -0.91 0.18; Ti 1.18 -0.92 2.63; Ti -1.66 -1.59 -2.01; Ti 1.29 -2.44 -1.38; Ru 1.30 2.68 -0.91; Ti 2.61 1.56 0.89; Ti -3.47 -0.07 -0.18; Ru -0.40 0.15 -3.51"}, "host_atoms_displaced_over_1_Å_at_the_start": {"Ti": 1}, "rise_in_the_cell's_pressure_on_insertion_GPa": 2.25, "estimated_change_at_a_relaxed_volume_eV": {"solution_energy": -0.1, "barrier": -0.03}, "at_the_top": {"neighbours": {"Ru": {"count": 5, "shortest_Å": 2.47, "mean_Å": 2.77}, "Ti": {"count": 8, "shortest_Å": 2.63, "mean_Å": 3.09}}, "charge_e": 0.35, "volume_Å³": 17.8, "moment_μB": 0.0, "atoms_near": "Ru -1.78 1.23 -1.19; Ru 0.29 -2.28 1.02; Ti 2.26 -0.40 -1.29; Ti -1.08 -0.30 2.39; Ti 0.39 2.31 1.47; Ru 0.18 0.19 -2.81; Ru 1.78 2.02 -0.91; Ti -1.31 -1.85 -1.71; Ti -3.04 -0.43 0.49; Ru -2.18 1.79 1.53; Ti 3.11 1.05 1.16; Ti 1.72 -1.18 2.83"}, "moving_most_across_the_top": "the guest", "at_the_end": {"neighbours": {"Ru": {"count": 6, "shortest_Å": 2.5, "mean_Å": 2.78}, "Ti": {"count": 8, "shortest_Å": 2.87, "mean_Å": 3.08}}, "charge_e": 0.75, "volume_Å³": 16.5, "moment_μB": 0.0}, "jump_Å": 2.31, "neighbours_left_behind": 5, "other_atoms_that_moved_over_1_Å": ["Ru 2.2", "Ti 2.1", "Ru 1.4", "Ti 1.0"], "band": [[0.0, 0.0], [0.1, 0.17], [0.1, 0.22], [0.3, 0.22], [0.6, 0.37], [1.0, 0.18], [1.2, -0.13], [1.5, -0.54], [2.0, -0.8], [2.3, -0.92], [2.3, -1.01]], "other_bands'_tops_eV": ["0.63", "0.93", "1.10 (unfinished)", "1.78 (unfinished)"], "moved_with_spin": false, "rise_in_the_cell's_pressure_from_start_to_top_GPa": 0.24}}, {"cell": 3, "doubts": ["Some of these results are doubtful; see the notes after them."], "solution_energy_eV": {"r²SCAN": 0.44, "PBEsol": 0.19, "RPBE": 0.22}, "barrier_eV": {"r²SCAN": 1.42, "PBEsol": 1.44, "RPBE": 1.37}, "top_over_the_element_eV": {"r²SCAN": 1.86, "PBEsol": 1.64, "RPBE": 1.59}, "end_over_start_eV": {"r²SCAN": 0.8, "PBEsol": 0.94, "RPBE": 0.91}, "log10_of_the_hop's_rate_per_s": {"100 °C": {"r²SCAN": -6.3, "PBEsol": -6.6, "RPBE": -5.6, "spread": 1.0}, "400 °C": {"r²SCAN": 2.5, "PBEsol": 2.3, "RPBE": 2.9, "spread": 0.6}}, "host_settled_in_another_run_by_eV": {"r²SCAN": 0.29}, "in_r²SCAN": {"start's_distance_from_the_void_Å": 2.0, "at_the_start": {"neighbours": {"Ru": {"count": 8, "shortest_Å": 2.43, "mean_Å": 2.95}, "Ti": {"count": 7, "shortest_Å": 2.77, "mean_Å": 3.09}}, "charge_e": 0.87, "volume_Å³": 16.0, "moment_μB": 0.0}, "host_atoms_displaced_over_1_Å_at_the_start": {"Ru": 2, "Ti": 6}, "rise_in_the_cell's_pressure_on_insertion_GPa": 2.17, "estimated_change_at_a_relaxed_volume_eV": {"solution_energy": -0.09, "barrier": -0.05}, "at_the_top": {"neighbours": {"Ru": {"count": 6, "shortest_Å": 2.48, "mean_Å": 2.79}, "Ti": {"count": 7, "shortest_Å": 2.72, "mean_Å": 3.04}}, "charge_e": 0.53, "volume_Å³": 17.5, "moment_μB": 0.0}, "moving_most_across_the_top": "Ru, 6.3 Å from the guest", "at_the_end": {"neighbours": {"Ru": {"count": 6, "shortest_Å": 2.42, "mean_Å": 2.83}, "Ti": {"count": 8, "shortest_Å": 2.77, "mean_Å": 3.08}}, "charge_e": 0.55, "volume_Å³": 17.4, "moment_μB": 0.0}, "jump_Å": 1.9, "neighbours_left_behind": 5, "other_atoms_that_moved_over_1_Å": ["Ti 1.9", "Ru 1.5", "Ru 1.2", "Ti 1.2"], "band": [[0.0, 0.0], [0.1, 0.22], [0.2, 0.57], [0.7, 0.56], [0.9, 0.81], [1.1, 1.08], [1.2, 1.36], [1.2, 1.17], [1.3, 1.13], [1.6, 0.97], [1.9, 0.9]], "other_bands'_tops_eV": ["1.49", "1.50", "1.57", "1.57", "1.66 (unfinished)", "3.24 (unfinished)"], "proposed_paths_that_gave_no_band": 1, "moved_with_spin": false, "rise_in_the_cell's_pressure_from_start_to_top_GPa": 0.48}, "notes_on_the_results": {"doubts": ["The motion across the top is chiefly that of other atoms, so the barrier of the hopping atom's own step may differ."]}}], "run_times": ["a search for paths on the learned potential PET-MAD-S 1.6 (101 atoms): 6,325 s on 16 vCPUs (Intel Xeon).", "r²SCAN relaxations and elastic bands in our DFT code, for a guest in a void, 19 runs (101 atoms): 27 to 136 s each on one H100.", "searches for saddles and their ends with a learned potential, and not DFT, 11 runs (101 atoms): 3 to 132 s each on one shared H100.", "searches for lower electronic states, and single points in r²SCAN, PBEsol and RPBE, in our DFT code, 10 runs (100 to 101 atoms): 36 to 230 s each on one H100.", "a search for paths on the learned potential PET-MAD-S 1.6 (101 atoms): 3,172 s on 4 vCPUs (AMD EPYC 9755).", "r²SCAN relaxation of an element's crystal in our DFT code (1 atoms): 11 s on 8 vCPUs (AMD EPYC).", "PBEsol relaxation of an element's crystal in our DFT code (1 atoms): 8 s on 8 vCPUs (AMD EPYC).", "RPBE relaxation of an element's crystal in our DFT code (1 atoms): 9 s on 8 vCPUs (AMD EPYC).", "searches for lower electronic states, and single points in r²SCAN, PBEsol and RPBE, in our DFT code, 2 runs (100 atoms): 41 to 43 s each on one H200."]}